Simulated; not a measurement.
{"formula": "YRhIn4Ga", "space_group": "P4/mmm", "property": "orbital make-up of the electronic states", "method": {"name": "r²SCAN, with Löwdin's projections of the states", "program": "our DFT code", "known_error": "In our tests on 61 crystals, our DFT code and VASP agreed within 0.05 eV on a centre and 1 point on a share nine times in ten, but another choice of orbitals often changes a share by 10 to 60% of itself, and typically moves a centre by 0.1 eV, or by 0.3 for an early metal's d and 0.7 for a metal's p."}, "notes": ["Our DFT code projects the states on free atoms' orbitals, made orthogonal by Löwdin's method, and our own script averages over energy, so counts and shares are approximate.", "A shell's centre is the mean energy of the middle 80% of its filled states, over all its element's atoms, and its marks are the means around their 10% and 90% points. Its count includes its share of the bonds, so a formally empty shell has one too.", "Energies are from the Fermi level, and states are counted down to −12 eV, or −17 for Y 4d, In 5s, In 5p, Ga 4s and Ga 4p. A shell may have gaps between its marks, so its centre is a mean and needn't be a level. Weight in a distant band can pull a mark far out, and the centre too.", "Densities of states are of both spins, and are converged to about 5%, except beside narrow peaks and in dips. Those at the Fermi level are averaged over about 0.1 eV, so beside a steep edge they take in its tail.", "The rest of the states lies in shells that aren't named, such as most elements' outer s, or in no orbital, as between the atoms. Most metals' empty p shells aren't projected on, so their neighbours' counts and shares take in part of that weight.", "The d shell of Y is wide enough to take in part of the neighbours' states, so its weight in the filled states and at the Fermi level can be too high.", "These states are calculated without spin–orbit coupling, which would split In 5p."], "values": {"filled_shells": {"Y 4d": {"electrons_per_atom": 2.4, "centre_eV": -2.52, "lower_mark_eV": -6.4, "upper_mark_eV": -0.5}, "Rh 4d": {"electrons_per_atom": 8.5, "centre_eV": -2.67, "lower_mark_eV": -4.3, "upper_mark_eV": -1.3}, "In 5s": {"electrons_per_atom": 1.1, "centre_eV": -6.03, "lower_mark_eV": -8.8, "upper_mark_eV": -2.5}, "In 5p": {"electrons_per_atom": 1.9, "centre_eV": -3.5, "lower_mark_eV": -7.6, "upper_mark_eV": -0.8}, "Ga 4s": {"electrons_per_atom": 1.2, "centre_eV": -6.2, "lower_mark_eV": -8.9, "upper_mark_eV": -3.2}, "Ga 4p": {"electrons_per_atom": 2.1, "centre_eV": -3.02, "lower_mark_eV": -7.2, "upper_mark_eV": -0.9}}, "states_at_the_fermi_level_per_eV_per_atom": 0.32, "mean_states_per_eV_per_atom_in_ranges_from_the_fermi_level": {"−1.5 to 0 eV": 0.41, "−0.3 to 0 eV": 0.3, "0 to 0.3 eV": 0.31, "0 to 1.5 eV": 0.4}, "shares_at_the_fermi_level_percent": {"In 5p": 38, "Y 4d": 19, "Rh 4d": 16, "Ga 4p": 11, "In 5s": 10, "Ga 4s": 3, "the rest": 4}, "states_at_the_fermi_level_per_eV_per_atom_of_its_element": {"Y 4d": 0.43, "Rh 4d": 0.35, "In 5s": 0.056, "In 5p": 0.21, "Ga 4s": 0.057, "Ga 4p": 0.25}}, "structure": {"cell": {"a": 4.554, "c": 7.4}, "sites": [["Y", "1a", 0, 0, 0], ["Rh", "1b", 0, 0, 0.5], ["In", "4i", 0, 0.5, 0.2975], ["Ga", "1c", 0.5, 0.5, 0]], "relaxed_in": "r²SCAN", "starting_structure": "a calculated one from the Open Quantum Materials Database"}, "ground_state": {"method": "r²SCAN", "program": "our DFT code", "energy_above_hull_meV_per_atom": 45, "magnetic_order": "none"}, "notes_on_the_results": {"notes": ["Within 1.5 eV of the Fermi level the density of states, per eV and atom and averaged over about 0.1 eV, is highest (0.70) at the lower end of that range. Within 1.5 eV of the Fermi level it is lowest (0.30) at +0.05 eV."]}, "run_times": {"this_property": ["Our DFT code, r²SCAN single point with density of states (7 atoms, 320 k-points, 2,025-point k-mesh for the density of states): 30 s on 4 vCPUs (AMD EPYC)."]}}